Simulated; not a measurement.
{"formula": "MnGeO3", "space_group": "Pmma", "property": "band gap and magnetic moments under pressure", "method": {"name": "r²SCAN+U (U = 1.7 eV on Mn), from cells of slightly less and more volume with the shape and atoms relaxed, at 0 K", "program": "dft", "known_error": "In our tests of r²SCAN on nine mostly stiff crystals without moments, the gap's dE/d ln V was on average 1.0 eV from the measured one and its dE/dP 7 meV per GPa, though a soft crystal's error per GPa can be many times that, and those tests say nothing of a magnet's slopes."}, "notes": ["The remaining notes are on the crystal's structure and ground state.", "In our tests on oxides of divalent Mn or Ni, the gap in r²SCAN with a U was mostly too narrow, by up to 1.8 eV.", "r²SCAN+U can choose the wrong magnetic order, or give one to a crystal that really has none."], "structure": {"cell": {"a": 7.106, "b": 2.885, "c": 5.019}, "sites": [["Mn", "2e", 0.25, 0, 0.4506], ["Ge", "2b", 0, 0.5, 0], ["O", "2f", 0.25, 0.5, 0.1511], ["O", "4i", 0.0526, 0, 0.7635]], "relaxed_in": "r²SCAN+U (U = 1.7 eV on Mn)", "starting_structure": "a calculated one from the Materials Cloud three-dimensional crystals database, as copied in the data set Massive Atomic Diversity"}, "values": {"gap_slope_with_pressure_meV_per_GPa": 24.5, "gap_slope_with_log_volume_eV": -4.7, "least_direct_gap_slope_with_log_volume_eV": -4.7, "log_moment_slope_with_log_volume": 0.15, "hydrostatic_bulk_modulus_GPa": 192}, "ground_state": {"method": "r²SCAN+U", "program": "dft", "energy_above_hull_meV_per_atom": 67, "band_gap_eV": 1.87, "magnetic_order": "antiferromagnetic"}, "notes_on_the_results": {"notes": ["With 2% less and more volume (steps of 0.02 in ln V), and the shape and atoms relaxed, in the same magnetic order, the pressure changes by +4.01 and −3.66 GPa, which is a bulk modulus of 192 GPa. Each 1% of volume changes a by 0.35%, b by 0.35% and c by 0.30%.", "The r²SCAN+U gap changes by +94 meV when squeezed and by −94 meV when stretched, so dE/d ln V is −4.70 eV and dE/dP is 24.5 meV per GPa.", "The gap stays direct, so the least direct gap has nearly the same slope.", "The integral of the spin density's size, which is 0.95 μB per atom, changes by −0.30% when squeezed and by +0.29% when stretched, so d ln m/d ln V is 0.15.", "The remaining notes are on the crystal's structure and ground state.", "The crystal's relaxation began in space group Cmcm with 10 atoms in the primitive cell, and didn't keep that symmetry.", "The crystal lies 67 meV per atom above another structure of this formula, one from the Materials Project in space group C2/c."]}, "run_times": {"this_property": ["r²SCAN+U relaxation in a fixed cell, 6 runs (20 atoms, 180 k-points, spin-polarised): from 53 s (1 step) to 1.9 min (4 steps) on 16 vCPUs (Intel Xeon), summing to 8.0 min.", "r²SCAN+U relaxation in a fixed cell (20 atoms, 180 k-points, spin-polarised, 3 steps): 1.9 min on 4 vCPUs (Intel Xeon).", "r²SCAN+U single point with band energies, 3 runs (20 atoms, 180 k-points, spin-polarised): from 61 s (bands at 42 k-points) to 3.3 min (bands at 68 k-points) on 4 vCPUs (Intel Xeon), summing to 5.4 min.", "Together these used 2.6 vCPU-hours."]}}